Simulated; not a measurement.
{"formula": "Rh2NiSb", "space_group": "I4/mmm", "property": "magnetic ground state among collinear orders", "method": {"name": "r²SCAN", "program": "dft", "known_error": "On metals of V to Ni other than oxides and halides in our tests, it told rightly whether a magnet has a net moment or is an antiferromagnet in 82 of 96, made strong magnets' net moments 14% too large on average, and gave moments to 13 of 22 that have no magnetic order. Its competing phases and elements may have used any of our builds. Put on one zero, their energies agreed within 0.13 meV per atom in nine of ten, but about one magnetic run in fifty ended in another state."}, "notes": ["The moments are spins alone, and a site's is that within a sphere whose radius is about 0.4 of its atom's shortest bond.", "The values with spin–orbit coupling rest on a further run, with no atom moved and the spins started along c. All the others leave it out.", "Plain r²SCAN's moments in the antiferromagnetic metals that we tested were about right where the measured ones are large, but 1 to 2 μB too high where those are about 2 μB or less. Plain r²SCAN also gives moments, small or large, to many metals that have no magnetic order."], "caution": "Some of these results are doubtful; see the notes after them.", "values": {"magnetic_order": "antiferromagnetic", "kind_of_order_is_decided_in_this_method": true, "net_moment_μB_per_formula_unit": 0.0, "site_moments_μB": {"Rh": [0.11, -0.11], "Ni": [0.77, -0.77]}, "with_spin_orbit": {"sizes_of_spin_moments_μB": {"Ni": 0.77}}, "without_it_on_the_same_k_points": {"sizes_of_spin_moments_μB": {"Ni": 0.78}}, "list_of_orders": [{"order": "the ground state's order (spins opposed in half of the Ni–Ni pairs at 4.03 Å, half at 4.55 Å and none at 7.10 Å)", "energy_meV_per_magnetic_atom": -6.5}, {"order": "spins opposed in all of the Ni–Ni pairs at 4.03 Å, half at 4.55 Å and none at 7.10 Å", "energy_meV_per_magnetic_atom": -3.4}, {"order": "parallel spins", "energy_meV_per_magnetic_atom": 0}, {"order": "spins opposed in all of the Ni–Ni pairs at 4.03 Å, half at 4.55 Å and all at 7.10 Å", "energy_meV_per_magnetic_atom": 1.9}]}, "structure": {"cell": {"a": 4.034, "c": 7.087}, "sites": [["Rh", "4d", 0, 0.5, 0.25], ["Ni", "2a", 0, 0, 0], ["Sb", "2b", 0, 0, 0.5]], "relaxed_in": "r²SCAN", "starting_structure": "a calculated one from the Alexandria database"}, "ground_state": {"method": "r²SCAN", "program": "dft", "energy_above_hull_meV_per_atom": 23}, "notes_on_the_results": {"notes": ["By their coarse meshes of k-points, the list's energies can be several meV off.", "Spins are opposed in half of the Ni–Ni pairs at 4.03 Å and in half at 4.55 Å. The spins form (100) layers 2.0 Å apart, two up and two down.", "This is the lowest state found from ten collinear starts. The list's distances and energies, per Ni, are from rougher runs with fewer k-points, on the structure relaxed from parallel spins. With the two compared states relaxed and with the full k-points, this state lies 7.1 meV per Ni below parallel spins. The list leaves out further states, from +1.9 up.", "In its magnetic order, a distortion strains the crystal by up to 0.2% and shifts atoms by up to 0.01 Å, which is averaged out in the structure that is given."]}}